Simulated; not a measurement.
{"formula": "AlF3", "space_group": "Pm-3m", "property": "vacancy", "of": {"defect": "F vacancy", "charge": 0}, "method": {"name": "r²SCAN supercell, relaxed in a fixed cell", "program": "dft", "known_error": "In 25 pure metals the vacancy's energy was 0.3 eV from the measured one on average and up to 1.1 eV off, and five vacancies other than O's in compounds with a gap were 0.2 to 1.1 eV too low; no alloy or metallic compound was checked, and of magnetic compounds only two oxides, whose O vacancies were 0.3 and 0.9 eV too high."}, "notes": ["It is in a supercell of 64 atoms that repeats every 10.2 Å.", "In the compound the chemical potential of F is at most its element's, and wherever it is lower, the vacancy costs less by as much.", "Only the neutral defect was calculated, though in a crystal with a gap a charged one may cost less.", "The remaining notes are on the crystal's structure and ground state.", "A real form can lie above another if it is made at high pressure or temperature. DFT can also misrank two forms, as r²SCAN puts rutile above anatase, and hcp Co above bcc.", "The gap of a halide in r²SCAN is typically 25 to 35% too narrow, by our tests."], "caution": "Some of these results are doubtful; see the notes after them.", "values": {"formation_energy_with_its_atom_put_in_its_element_eV": 7.26, "the_same_with_no_atom_moved_eV": 7.3, "element_as": "F₂ molecules", "change_of_net_moment_muB": 1.0}, "structure": {"cell": {"a": 3.596}, "sites": [["Al", "1a", 0, 0, 0], ["F", "3d", 0.5, 0, 0]], "relaxed_in": "r²SCAN", "starting_structure": "a calculated one from the Materials Project"}, "ground_state": {"method": "r²SCAN", "program": "dft", "energy_above_hull_meV_per_atom": 10, "magnetic_order": "none"}, "notes_on_the_results": {"notes": ["Relaxing moves the nearest atoms: 2 Al by 0.07 Å inwards on average.", "The crystal's gap in r²SCAN is 8.66 eV, and the vacancy leaves 1.0 electrons in it, about 5.2 eV above the valence band, and 1.0 empty states in it, about 7.5 eV above the valence band.", "A learned potential (PET-OMat) finds the crystal itself ready to distort, which may be its own error, so DFT started from the undistorted crystal. Other minima weren't looked for, and one may be lower.", "The remaining notes are on the crystal's structure and ground state.", "The crystal's relaxation began in space group P321 with 12 atoms in the primitive cell, and ended within 0.03 Å of the higher symmetry of space group Pm-3m.", "The crystal lies 10 meV per atom above another structure of this formula, a measured one (COD 1000467) in space group R-3c."]}, "run_times": {"this_property": ["The learned potential PET-OMat, relaxations of a supercell with a vacancy (63 atoms, 1 defect position): 46 s on 16 vCPUs (Intel Xeon).", "r²SCAN relaxation in a fixed cell, 3 runs (2×2×2 k-mesh): from 13 s (63 atoms, 5 steps) to 18 s (63 atoms, spin-polarised, 4 steps) on 16 vCPUs (AMD EPYC), summing to 45 s.", "r²SCAN single point, 5 runs: from 4 s (4 atoms, 128 k-points) to 34 s (63 atoms, 2×2×2 k-mesh, spin-polarised) on 4 vCPUs (AMD EPYC), summing to 1.7 min.", "r²SCAN single point (63 atoms, 3×3×3 k-mesh, spin-polarised): 15 s on 16 vCPUs (AMD EPYC).", "Together these used 35 vCPU-minutes.", "Its runs, timed or not, include those on the perfect crystal, but not any shared ones behind its element's energy."]}}